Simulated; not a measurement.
{"formula": "Ag2TiO3", "space_group": "C2/c", "property": "Seebeck coefficient against doping and temperature", "of": {"carriers": "electrons"}, "method": {"name": "Boltzmann equation at a constant relaxation time, on r²SCAN's bands with spin–orbit coupling", "program": "The DFT code and BoltzTraP2 26.3.1", "known_error": "In our only tests with gaps over 1 eV in r²SCAN, on three oxides and TiCoSb, whose gaps reach 2.2 eV, it fell short of all 14 measured coefficients, typically by a third. Our checks add no k-points between the lines that a note describes, so a value can occasionally be off by several times what they show, above all where many bands cross near an edge, as in a supercell."}, "notes": ["Each mass is that of one parabolic band with as many electrons and the same conductivity or Seebeck coefficient.", "The values without an axis are for grains of all orientations side by side. In so low a symmetry the axes are the conductivity's principal ones, which are found anew at each doping and temperature.", "While one sign of carrier conducts, the coefficient depends on how the relaxation time changes with energy, and not on its length. The second set of values has scattering in proportion to the density of states, which in doped crystals missed measurements by more, nearly always falling short, and sometimes had the wrong sign.", "The highest power factor is sought among the dopings of 10¹⁷ to 10²¹ per cm³ that give the coefficient the carriers' own sign, and leave the Fermi level within 0.5 eV of the gap.", "Doping only moves the Fermi level in the static crystal's bands, which is crude at 10²¹ per cm³. Phonon drag and polarons are left out, and whether the crystal can be so doped or so heated isn't calculated.", "The remaining notes are on the crystal's structure and ground state.", "r²SCAN puts Cu's and Ag's filled d levels too high, so such a compound's gap is typically 0.8 to 1.5 eV too narrow, and can close."], "structure": {"cell": {"a": 17.148, "b": 7.708, "c": 5.001, "beta": 104.95}, "sites": [["Ag", "8f", 0.0945, 0.0939, 0.0846], ["Ag", "8f", 0.2498, 0.3721, 0.2346], ["Ti", "8f", 0.0767, 0.3785, 0.6191], ["O", "4e", 0, 0.4265, 0.25], ["O", "4e", 0, 0.7653, 0.25], ["O", "8f", 0.134, 0.1945, 0.5372], ["O", "8f", 0.1352, 0.4314, 0.9892]], "relaxed_in": "r²SCAN", "starting_structure": "a measured one from the Crystallography Open Database"}, "values": {"net_doping_per_cm3": [1e+18, 1e+19, 1e+20, 1e+21], "seebeck_coefficient_microvolt_per_K": {"300 K": [-532, -336, -159, -39], "600 K": [-629, -432, -240, -74], "900 K": [-678, -480, -285, -105]}, "seebeck_coefficient_with_scattering_by_density_of_states_microvolt_per_K": {"300 K": [-474, -278, -103, -26], "600 K": [-570, -373, -186, -44], "900 K": [-625, -427, -234, -64]}, "seebeck_coefficient_by_axis_microvolt_per_K": {"best conducting": {"300 K": [-518, -322, -167, -34], "600 K": [-633, -435, -241, -59], "900 K": [-671, -473, -275, -80]}, "second": {"300 K": [-539, -343, -141, -45], "600 K": [-613, -416, -226, -87], "900 K": [-675, -477, -284, -124]}, "third": {"300 K": [-565, -370, -194, -44], "600 K": [-664, -465, -269, -87], "900 K": [-707, -509, -311, -126]}}, "conductivity_over_relaxation_time_1e18_per_ohm_m_s": {"300 K": [0.026, 0.26, 2.5, 20], "600 K": [0.023, 0.23, 2.2, 18], "900 K": [0.021, 0.2, 2.0, 17]}, "conductivity_over_relaxation_time_by_axis_1e18_per_ohm_m_s": {"best conducting": {"300 K": [0.035, 0.35, 3.3, 28], "600 K": [0.032, 0.32, 3.1, 25], "900 K": [0.028, 0.28, 2.8, 21]}, "second": {"300 K": [0.034, 0.34, 3.1, 20], "600 K": [0.027, 0.27, 2.6, 20], "900 K": [0.023, 0.23, 2.2, 19]}, "third": {"300 K": [0.0082, 0.083, 0.9, 10], "600 K": [0.0098, 0.099, 1.0, 9.9], "900 K": [0.01, 0.1, 1.0, 9.6]}}, "undoped_seebeck_coefficient_microvolt_per_K": {"900 K": -736}, "undoped_seebeck_coefficient_with_scattering_by_density_of_states_microvolt_per_K": {"900 K": -924}, "undoped_seebeck_coefficient_by_axis_microvolt_per_K": {"best conducting": {"900 K": -910}, "second": {"900 K": -626}, "third": {"900 K": -582}}, "undoped_conductivity_over_relaxation_time_1e18_per_ohm_m_s": {"900 K": 0.00047}, "undoped_conductivity_over_relaxation_time_by_axis_1e18_per_ohm_m_s": {"best conducting": {"900 K": 0.00059}, "second": {"900 K": 0.00056}, "third": {"900 K": 0.00026}}, "undoped_carriers_of_each_sign_per_cm3": {"900 K": 2e+16}, "fermi_level_above_the_conduction_band_bottom_eV": {"300 K": [-0.09, -0.03, 0.04, 0.22], "600 K": [-0.25, -0.13, 0.0, 0.21], "900 K": [-0.43, -0.25, -0.06, 0.19]}, "conductivity_mass_in_electron_masses": {"300 K": [1.1, 1.1, 1.1, 1.4], "600 K": [1.2, 1.2, 1.3, 1.5], "900 K": [1.4, 1.4, 1.4, 1.7]}, "seebeck_mass_in_electron_masses": {"300 K": [1.4, 1.4, 1.4, 1.3], "600 K": [1.4, 1.4, 1.4, 1.3], "900 K": [1.4, 1.4, 1.4, 1.3]}, "highest_power_factor_over_relaxation_time_1e10_W_per_m_K2_s": {"300 K": 6.6, "600 K": 15, "900 K": 22}, "doping_at_that_power_factor_per_cm3": {"300 K": 2e+20, "600 K": 3e+20, "900 K": 4e+20}, "seebeck_coefficient_at_that_power_factor_microvolt_per_K": {"300 K": -116, "600 K": -158, "900 K": -170}, "gap_of_these_bands_eV": 1.63}, "ground_state": {"method": "r²SCAN", "program": "dft", "energy_above_hull_meV_per_atom": 9, "magnetic_order": "none"}, "notes_on_the_results": {"notes": ["The bands have a gap of 1.63 eV, against a gap of 1.66 eV without spin–orbit coupling.", "Within 0.3 eV of their bottom, the conduction bands have minima at Γ (one valley) and at the zone-boundary point k = (1, 0, 0) (one valley, 0.09 eV higher). Here k is in the reciprocal axes of the conventional cell. Valleys with a barrier of under 15 meV between them count as one. Where two bands cross, the interpolation can make the crossing look like a valley.", "The sums count the calculated bands' states within 1.2 eV of the band edges, with BoltzTraP2's limit on the Fermi function's argument (fd._FD_XMAX) set to 60. For the second set, our script finds the mean squared velocity at each energy in bins of 0.005 meV, on up to eight randomly shifted k-meshes.", "BoltzTraP2 interpolated the bands from 433 k-points that symmetry leaves distinct, and misses further points near the edges by about 1 meV. The crystal's lattice planes lie up to 8.3 Å apart, so each k-point near a band edge was put on a line of 12 across the zone, at right angles to those planes. As a check, the sums were repeated with lines of half as many, and with a Fourier series that is smoother from one line to the next, each time with other random shifts. That changes the given tables of Seebeck coefficients and conductivities by 2% or less, with a coefficient's size taken as at least 86 μV/K and at most 500.", "The undoped values hang on the gap, and the coefficient above all on the assumption that electrons and holes have the same relaxation time. At 900 K they hold only for a perfect crystal, since a real one's defects can outnumber so few carriers. At 300 and 600 K so few carriers cross the gap that they aren't given."]}, "run_times": {"this_property": ["r²SCAN+SOC single point with band energies, 2 runs (24 atoms, 32 k-points): 36 s (bands at 42 k-points) and 98 s (bands at 146 k-points) on 16 vCPUs (AMD EPYC).", "r²SCAN+SOC single point with band energies, 2 runs (24 atoms, 32 k-points): 3.5 min (bands at 145 k-points) and 4.2 min (bands at 146 k-points) on 16 vCPUs (Intel Xeon).", "BoltzTraP2, band interpolation and Boltzmann transport, 3 runs (24 atoms, 16 bands): from 13 s (217 irreducible k-points) to 15 s (433 irreducible k-points) on 4 vCPUs (Intel Xeon), summing to 43 s.", "BoltzTraP2, band interpolation and search for valleys (24 atoms, 16 bands, 148 irreducible k-points): 2 s on 4 vCPUs (AMD EPYC).", "Together these used 2.7 vCPU-hours."]}}